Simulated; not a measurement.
{"what": "the N 1s XPS line, atom by atom", "series": ["the N 1s line in this stack, by the atom's bonds and depth, with typical atoms of the commonest and the most unlike bondings", "the core lines of Si₃N₄ on the polar faces of Al₀.₂₅Ga₀.₇₅N and of stacks of the same bonding, by the channel's share of Al", "the N 1s line of a film, from that of the GaN beside it, by the film", "the N 1s line of N in each bonding at an interface, from that of the GaN there, by the stack"], "stack": "Si₃N₄ on the polar faces of GaN", "model": "The clean cell has 292 atoms and is 11.5 × 11.5 Å in the plane. It repeats 12 Å of GaN and 11 Å of amorphous Si₃N₄, with no vacuum. In the plane the GaN has r²SCAN's lattice constant (a = 3.184 Å). The film is one small network of about 3.0 g/cm³, which stands in for the glass. 10% of its atoms are H, which its band edges and permittivity leave out. Interface 1 has 13 Ga–N bonds to the film. Interface 2 has seven N–Si bonds to the film, with three threefold N atoms left unbonded to it. Both faces' bonding was chosen by counting electrons, to fill every bond and to offset the crystal's polarisation. In r²SCAN the highest filled level, which lies mostly on N in the film, is 0.4 eV over the channel's valence edge. The cell has one twofold N atom, five fourfold N atoms and one fivefold Si atom. The cell is one of 48 networks that were annealed by switching bonds under a model of springs, with 21 H atoms on chosen sorts of site. The learned potential PET-MAD relaxed the lowest, and r²SCAN chose among eight for a low energy, a clean gap, a small field in the channel and a usual density. The cell was aged until 47 anneals and pushes with PET-MAD proposed nothing that r²SCAN put 0.01 eV lower. r²SCAN then relaxed its atoms and its period. A real interface has many local structures, and this is only one.", "method": "XPS binding energies by ΔSCF in VASP 6.6.1, with plane waves to 420 eV and PAW potentials, in the screened hybrid HSE06, the meta-GGA r²SCAN and the GGA PBEsol, each self-consistent. A binding energy is the total energy with one core electron taken from one atom, less the ground state's, with the atoms held. The valence electrons relax about the hole. The hole is spherical and has no spin, and the other core electrons are frozen, so there are no multiplets, spin–orbit splittings, satellites or widths. The structures were relaxed beforehand in our DFT code's HSE06. The runs have the one k-point (¼, ¼, ¼). The electron leaves the cell, and the hole's periodic images are removed by this study's own solution of Komsa and Pasquarello's model, with the layers' calculated optical permittivities. That leaves a lone hole at its nearest interface, with the thick layer on each side going on for ever, and with any layer of under 8.5 Å between them as it is. No layer has free carriers. The PAW files are Ga_d, H, N and Si_GW. VASP's warning from BRMIX comes once, as a charged cell's run starts from neutral atoms' densities, and is harmless there. Where mixing didn't settle, a run went on by direct minimisation, and any error from FEXCP is that first try's.", "known_errors": "Against measurements, this study's HSE06 values (r²SCAN's at metals) were off on average by 0.32 eV (28.4%) in 55 shifts of atoms at interfaces or defects (with the right sign in 50 of the 51 of 0.3 eV or more), 0.33 eV (12.1%) in 16 shifts between layers (with the right sign in 16 of the 16 of 0.3 eV or more) and 0.42 eV (42% of a typical shift of 1 eV) in 38 lines counted from another element's or from a metal's Fermi level. Our marks are 25% with nine right signs in ten for each of the first two groups, and 0.5 eV for the third. By those, the first misses. Without GeO₂'s values, whose miss led us to change Ge's PAW file, the first group was 0.29 eV (26.6%) off, and the first misses. 49 more measured values have no calculated one. A measured peak's assignment to a bonding is itself often inferred, and some were measured on another shell, as Ga's and Ge's 3d. As a test of the frozen core, HSE06's shifts between gas molecules were set against all-electron ΔSCF in PySCF: N 1s was, on average over 5 shifts, 0.07 eV (2%) off. In r²SCAN, a cell of twice the area moved six shifts in three clean stacks by up to 0.04 eV (4% of a shift of 1 eV), and a 4 × 4 mesh of k-points by up to 0.01. A shift between two layers includes this model's interface dipole. Its error can only be judged from the band offsets, which have the functional's own error too. In our DFT code's HSE06 its barrier for holes from amorphous Si₃N₄ into GaN, at its (0001) face, is 0.10 eV (23%) over the median of 4 laboratories' measurements, which span 1.6 eV. In our DFT code's HSE06 its barrier for holes from GaN into amorphous Si₃N₄, at its (000-1) face, is 0.51 eV (11% of the latter layer's calculated gap) under the median of 2 laboratories' measurements.", "conventions": "A shift is positive where the binding energy is higher, and counts from a layer's mean line in the clean stack: N 1s from that of the GaN. A mean line is that of the layer's regular inner atoms, with their mean initial state and the mean screening of up to three of them. A shift's initial-state part is that of the core's Kohn–Sham level in the ground state, and its final-state part is the rest, which comes from how the hole is screened. Each binding energy is calculated as a difference from the same line in a gas, and put on an absolute scale by the measured N 1s at 405.56 eV in NH₃ (as given in Huang, J. Chem. Theory Comput., 20, 7990, 2024). A shift uses no measured value. The valence edge of GaN is its bulk's, at the layer's middle in the clean stack, in each functional's own bands, and a crystal's includes spin–orbit coupling. Its distance from this cell's last filled level is our DFT code's, with r²SCAN's for PBEsol. A measurement from the Fermi level is higher by that level's height over the edge. An IAO charge is an atom's charge in our DFT code's intrinsic atomic orbitals, in HSE06, without the hole. Atoms keep their numbers in the clean stack. A depth counts from the plane that divides two layers, which an interface's own atoms can lie on either side of. Interface 1 is the Ga face, (0001), of GaN under Si₃N₄. Interface 2 is the N face, (000-1), of GaN under Si₃N₄.", "mean_lines": [{"line": "N 1s", "layer": "GaN", "inner_atoms": 45, "of_which_a_hole_counts_in_the_mean": 1, "shift_eV": "the zero", "N 1s binding energy from the valence edge of GaN, eV": {"HSE06": 395.25, "r²SCAN": 395.7, "PBEsol": 396.15}, "standard_deviation_of_their_initial_state_shifts_in_PBEsol_eV": 0.08, "slope_of_the_layer's_initial_state_shifts_along_z_in_PBEsol_eV_per_nm": -0.04, "part of the line that is screening by the other layers, in the continuum model, eV": 0.02}, {"line": "N 1s", "layer": "amorphous Si₃N₄", "inner_atoms": 38, "of_which_a_hole_counts_in_the_mean": 3, "shift_eV": {"HSE06": 0.13, "r²SCAN": 0.16, "PBEsol": 0.1}, "N 1s binding energy from the valence edge of GaN, eV": {"HSE06": 395.39, "r²SCAN": 395.87, "PBEsol": 396.26}, "standard_deviation_of_their_initial_state_shifts_in_PBEsol_eV": 0.32, "slope_of_the_layer's_initial_state_shifts_along_z_in_PBEsol_eV_per_nm": 0.22, "part of the line that is screening by the other layers, in the continuum model, eV": -0.03}], "atoms_with_a_hole": [{"atom": "N121", "place": "1.2 Å into the GaN from interface 1", "bonds_angstrom": {"Ga137": 1.946, "Ga136": 1.964, "Ga142": 1.972, "Ga106": 1.98}, "iao_charge": -0.84, "N 1s shift, eV": {"HSE06": 0.0, "r²SCAN": 0.0, "PBEsol": 0.0}, "parts_of_PBEsol's_shift_eV": {"initial_state": 0.05, "final_state": -0.05}}, {"atom": "N276", "place": "1.3 Å into the amorphous Si₃N₄ from interface 1", "bonds_angstrom": {"Si218": 1.724, "Si211": 1.727, "Ga141": 1.945}, "bond_angles_degrees": [112, 115, 122], "iao_charge": -1.04, "N 1s shift, eV": {"HSE06": -0.26, "r²SCAN": -0.22, "PBEsol": -0.27}, "parts_of_PBEsol's_shift_eV": {"initial_state": -0.84, "final_state": 0.57}}, {"atom": "N155", "place": "1.5 Å into the amorphous Si₃N₄ from interface 1", "bonds_angstrom": {"H156": 1.044, "Si215": 1.785, "Si231": 1.893, "Ga150": 2.197}, "iao_charge": -0.91, "N 1s shift, eV": {"HSE06": 1.38, "r²SCAN": 1.39, "PBEsol": 1.23}, "parts_of_PBEsol's_shift_eV": {"initial_state": 0.59, "final_state": 0.64}}, {"atom": "N181", "place": "5.5 Å into the amorphous Si₃N₄ from interface 1", "bonds_angstrom": {"H182": 1.008, "Si232": 1.708, "Si203": 1.71}, "bond_angles_degrees": [112, 117, 130], "iao_charge": -1.04, "N 1s shift, eV": {"HSE06": 0.04, "r²SCAN": 0.12, "PBEsol": -0.01}, "parts_of_PBEsol's_shift_eV": {"initial_state": -1.13, "final_state": 1.12}}, {"atom": "N247", "place": "5.7 Å into the amorphous Si₃N₄ from interface 1", "bonds_angstrom": {"Si202": 1.724, "Si228": 1.773, "Si212": 1.789}, "bond_angles_degrees": [91, 120, 145], "iao_charge": -1.11, "N 1s shift, eV": {"HSE06": 0.34, "r²SCAN": 0.36, "PBEsol": 0.3}, "parts_of_PBEsol's_shift_eV": {"initial_state": -0.41, "final_state": 0.71}}, {"atom": "N270", "place": "5.7 Å into the amorphous Si₃N₄ from interface 1", "bonds_angstrom": {"Si228": 1.713, "Si223": 1.785, "Si217": 1.837}, "bond_angles_degrees": [108, 110, 123], "iao_charge": -1.08, "N 1s shift, eV": {"HSE06": 0.19, "r²SCAN": 0.21, "PBEsol": 0.14}, "parts_of_PBEsol's_shift_eV": {"initial_state": -0.57, "final_state": 0.71}}, {"atom": "N179", "place": "4.8 Å into the amorphous Si₃N₄ from interface 2", "bonds_angstrom": {"H180": 1.015, "Si226": 1.71, "Si210": 1.732}, "bond_angles_degrees": [105, 113, 141], "iao_charge": -1.02, "N 1s shift, eV": {"HSE06": 0.84, "r²SCAN": 0.9, "PBEsol": 0.73}, "parts_of_PBEsol's_shift_eV": {"initial_state": -0.48, "final_state": 1.21}}, {"atom": "N237", "place": "3.6 Å into the amorphous Si₃N₄ from interface 2", "bonds_angstrom": {"Si228": 1.722, "Si212": 1.741, "Si204": 1.748, "Si222": 1.919}, "iao_charge": -1.1, "N 1s shift, eV": {"HSE06": 0.36, "r²SCAN": 0.38, "PBEsol": 0.34}, "parts_of_PBEsol's_shift_eV": {"initial_state": -0.65, "final_state": 0.99}}, {"atom": "N260", "place": "3.6 Å into the amorphous Si₃N₄ from interface 2", "bonds_angstrom": {"Si207": 1.682, "Si233": 1.711, "Si230": 1.714}, "bond_angles_degrees": [113, 118, 125], "iao_charge": -1.14, "N 1s shift, eV": {"HSE06": -0.21, "r²SCAN": -0.18, "PBEsol": -0.21}, "parts_of_PBEsol's_shift_eV": {"initial_state": -1.18, "final_state": 0.97}}, {"atom": "N183", "place": "1.8 Å into the amorphous Si₃N₄ from interface 2", "bonds_angstrom": {"H184": 1.025, "Si221": 1.774, "Si204": 1.802}, "bond_angles_degrees": [104, 106, 146], "iao_charge": -1.0, "N 1s shift, eV": {"HSE06": 0.76, "r²SCAN": 0.8, "PBEsol": 0.65}, "parts_of_PBEsol's_shift_eV": {"initial_state": -0.24, "final_state": 0.89}}, {"atom": "N173", "place": "1.6 Å into the amorphous Si₃N₄ from interface 2", "bonds_angstrom": {"Si230": 1.686, "Si204": 1.693}, "bond_angles_degrees": [133], "iao_charge": -1.19, "N 1s shift, eV": {"HSE06": -1.15, "r²SCAN": -1.09, "PBEsol": -1.08}, "parts_of_PBEsol's_shift_eV": {"initial_state": -1.55, "final_state": 0.47}}, {"atom": "N259", "place": "1.5 Å into the amorphous Si₃N₄ from interface 2", "bonds_angstrom": {"Si195": 1.721, "Si167": 1.752, "Si188": 1.758}, "bond_angles_degrees": [103, 112, 141], "iao_charge": -1.09, "N 1s shift, eV": {"HSE06": 0.15, "r²SCAN": 0.2, "PBEsol": 0.1}, "parts_of_PBEsol's_shift_eV": {"initial_state": -0.67, "final_state": 0.77}}, {"atom": "N12", "place": "0.8 Å into the GaN from interface 2", "bonds_angstrom": {"Si196": 1.751, "Ga24": 1.931, "Ga17": 1.996, "Ga19": 2.016}, "iao_charge": -0.91, "N 1s shift, eV": {"HSE06": 0.51, "r²SCAN": 0.5, "PBEsol": 0.47}, "parts_of_PBEsol's_shift_eV": {"initial_state": 0.24, "final_state": 0.23}}, {"atom": "N5", "place": "0.9 Å into the GaN from interface 2", "bonds_angstrom": {"Ga23": 1.844, "Ga21": 1.852, "Ga18": 1.853}, "bond_angles_degrees": [111, 112, 113], "iao_charge": -0.92, "N 1s shift, eV": {"HSE06": -1.14, "r²SCAN": -1.09, "PBEsol": -1.06}, "parts_of_PBEsol's_shift_eV": {"initial_state": -1.16, "final_state": 0.1}}, {"atom": "N13", "place": "0.9 Å into the GaN from interface 2", "bonds_angstrom": {"H174": 1.022, "Ga27": 1.92, "Ga26": 1.928, "Ga29": 1.938}, "iao_charge": -0.83, "N 1s shift, eV": {"HSE06": 0.83, "r²SCAN": 0.84, "PBEsol": 0.74}, "parts_of_PBEsol's_shift_eV": {"initial_state": 0.24, "final_state": 0.5}}, {"atom": "N67", "place": "5.9 Å into the GaN from interface 2", "bonds_angstrom": {"Ga85": 1.94, "Ga80": 1.948, "Ga79": 1.952, "Ga52": 1.974}, "iao_charge": -0.85, "N 1s shift, eV": {"HSE06": 0.01, "r²SCAN": 0.01, "PBEsol": 0.01}, "parts_of_PBEsol's_shift_eV": {"initial_state": 0.01, "final_state": 0.0}}], "agreement_of_the_functionals_on_those_shifts": {"margin": 0.1, "all methods": {"on_each_atom's_sign": {"agree": 12, "disagree": 0, "too_close_to_tell": 4}, "on_each_pair's_order": {"agree": 106, "disagree": 0, "too_close_to_tell": 14}}, "r²SCAN against HSE06": {"on_each_atom's_sign": {"agree": 13, "disagree": 0, "too_close_to_tell": 3}, "on_each_pair's_order": {"agree": 108, "disagree": 0, "too_close_to_tell": 12}, "mean_difference": 0.03, "mean_absolute_difference_as_percent_of_the_mean_size": 6.1, "mean_absolute_difference_in_changes_between_atoms_as_percent_of_their_mean_size": 4.0}, "PBEsol against HSE06": {"on_each_atom's_sign": {"agree": 12, "disagree": 0, "too_close_to_tell": 4}, "on_each_pair's_order": {"agree": 108, "disagree": 0, "too_close_to_tell": 12}, "mean_difference": -0.0356, "mean_absolute_difference_as_percent_of_the_mean_size": 10.6, "mean_absolute_difference_in_changes_between_atoms_as_percent_of_their_mean_size": 9.3}}, "PBEsol's initial-state shifts of all the N atoms, with no hole": [{"layer": "GaN", "bonded_to": "three Ga", "atoms": 3, "mean_eV": -1.05, "range_eV": [-1.16, -0.83]}, {"layer": "GaN", "bonded_to": "four Ga", "atoms": 60, "mean_eV": 0.0, "range_eV": [-0.25, 0.34]}, {"layer": "GaN", "bonded_to": "three Ga and one H", "atoms": 5, "mean_eV": 0.27, "range_eV": [0.19, 0.36]}, {"layer": "GaN", "bonded_to": "three Ga and one Si", "atoms": 7, "mean_eV": 0.31, "range_eV": [0.08, 0.56]}, {"layer": "amorphous Si₃N₄", "bonded_to": "two Si, one Ga and one H", "atoms": 4, "mean_eV": 0.51, "range_eV": [-0.12, 0.95]}, {"layer": "amorphous Si₃N₄", "bonded_to": "two Si and one Ga", "atoms": 9, "mean_eV": -0.94, "range_eV": [-1.18, -0.57]}, {"layer": "amorphous Si₃N₄", "bonded_to": "two Si and one H", "atoms": 8, "mean_eV": -0.64, "range_eV": [-1.13, -0.23]}, {"layer": "amorphous Si₃N₄", "bonded_to": "two Si", "atoms": 1, "mean_eV": -1.55}, {"layer": "amorphous Si₃N₄", "bonded_to": "three Si", "atoms": 48, "mean_eV": -0.67, "range_eV": [-1.48, -0.06]}, {"layer": "amorphous Si₃N₄", "bonded_to": "four Si", "atoms": 1, "mean_eV": -0.65}], "median minutes for one hole on 32 CPUs, with each functional starting from the last one's orbitals": {"PBEsol": 6.0, "r²SCAN": 6.3, "HSE06": 50.8}, "run_times": ["single points of the ground state in VASP, in PBEsol, then r²SCAN, then HSE06 (292 atoms): 8,676 s on 32 vCPUs (Intel Xeon).", "single points with a core hole in VASP, in PBEsol, then r²SCAN, then HSE06, 16 runs (292 atoms): 1,924 to 4,895 s each on 32 vCPUs (AMD EPYC, Intel Xeon)."]}